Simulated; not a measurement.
{"formula": "P4S3", "space_group": "Pnma", "property": "relaxed structure and ground state", "method": {"name": "r²SCAN", "program": "ABINIT 10.8.3", "in_general": "The crystal is relaxed with density functional theory in ABINIT, a plane-wave PAW code, using r²SCAN, a meta-GGA functional, with spin. DFT starts from a learned potential's guess (PET-MAD or PET-OMat) where that lies near the starting structure, and from the starting structure too where the guess goes far. A few collinear magnetic orders are tried wherever a moment survives, and the relaxation keeps the starting symmetry unless such an order lowers it. All this is at 0 K, for perfectly ordered crystals, without zero-point energy, spin–orbit coupling, a Hubbard U or long-range dispersion forces. ABINIT's PAW files are the JTH set, which was made with PBE."}, "values": {"volume_Å3_per_atom": 27.1, "density_g_per_cm3": 1.93, "formation_energy_eV_per_atom": -0.166, "band_gap_eV": 2.88, "least_direct_gap_eV": 2.89, "magnetic_order": "none"}, "structure": {"cell": {"a": 10.72, "b": 9.84, "c": 14.385}, "sites": [["P", "4c", 0.0226, 0.25, 0.0101], ["P", "4c", 0.0745, 0.25, 0.2359], ["P", "4c", 0.2053, 0.25, 0.6812], ["P", "4c", 0.4679, 0.25, 0.9649], ["P", "8d", 0.0436, 0.1362, 0.7429], ["P", "8d", 0.227, 0.1358, 0.1624], ["S", "4c", 0.165, 0.25, 0.5384], ["S", "4c", 0.4283, 0.25, 0.3607], ["S", "8d", 0.0657, 0.5861, 0.3729], ["S", "8d", 0.1469, 0.0866, 0.0339]], "relaxed_in": "r²SCAN", "starting_structure": "a calculated one from the Materials Project", "before_relaxation": {"space_group": "Pnma", "cell": {"a": 10.702, "b": 9.864, "c": 14.258}, "sites": [["P", "4c", 0.0228, 0.25, 0.0097], ["P", "4c", 0.0797, 0.25, 0.2358], ["P", "4c", 0.208, 0.25, 0.6789], ["P", "4c", 0.4683, 0.25, 0.965], ["P", "8d", 0.048, 0.137, 0.7428], ["P", "8d", 0.2301, 0.1366, 0.16], ["S", "4c", 0.1651, 0.25, 0.5357], ["S", "4c", 0.4315, 0.25, 0.3595], ["S", "8d", 0.0634, 0.5868, 0.3724], ["S", "8d", 0.1475, 0.0875, 0.0318]]}}, "notes_on_the_results": {"notes": ["Relaxed P₄S₃: space group Pnma, 56 atoms in the primitive cell, 27.10 Å³ per atom, 1.93 g/cm³", "Neighbours: P1 and P4 have 3 S at 2.11 to 2.12 Å. P2, P3, P5 and P6 have 1 S at 2.09 to 2.10 Å and 2 P at 2.24 to 2.25 Å. S1, S2, S3 and S4 have 2 P at 2.09 to 2.12 Å (103° apart).", "The strongest bonds, judged by their lengths, form separate P₄S₃ groups, and the shortest contact between those is S–S at 3.71 Å.", "DFT ends in this structure both from the starting structure and from a learned potential's guess.", "Formation energy: −0.166 eV per atom, from black P (space group Cmce; measured enthalpies usually start from red P or else from white P, which lies higher) and orthorhombic S₈ (space group Fddd).", "Magnetism: no moments survive from a start with parallel spins.", "Band gap (r²SCAN): 2.88 eV, indirect, from Γ to a point near k = (0, 0.22, 0). At their nearest, the two edges' k-points lie 0.14 Å⁻¹ apart. The least direct gap is 2.89 eV, at Γ. Here k is in the reciprocal axes of the conventional cell."]}, "run_times": {"this_calculation": ["The learned potential PET-MAD, first guess at the structure, which DFT may not use (56 atoms): 13 s on 4 vCPUs (Intel Xeon).", "ABINIT, r²SCAN single point, 2 runs (56 atoms, 4 k-points, spin-polarised, light settings): 25 to 29 min each on 16 vCPUs.", "The learned potential PET-OMat, finite-difference Hessian to precondition DFT's relaxation, 3 runs (56 atoms): 11 to 19 s each on 4 vCPUs, summing to 42 s.", "ABINIT, r²SCAN relaxation, 3 runs (56 atoms): from 43 min (4 k-points, 3 steps) to 5.6 h (4 k-points, 10 steps) on 16 vCPUs, summing to 8.0 h.", "ABINIT, r²SCAN single point with band energies (56 atoms, 8 k-points, bands at 45 k-points): 52 min on 16 vCPUs (Intel Xeon).", "Together these used 155 vCPU-hours."]}}